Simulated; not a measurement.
{"material": "InP/MgSe on InP(110)", "family": "junctions between semiconductors of different families", "design": {"substrate": "InP", "face": "110", "first": "InP", "second": "MgSe"}, "junction": "InP/MgSe on InP(110)", "substrate": "InP", "face": "110", "method": "VASP. Each layer is strained to the substrate's lattice and relaxed in r²SCAN+rVV10. Its band edges are HSE06's, plus the shift that spin–orbit coupling gives the valence edge in r²SCAN. A superlattice of the two, relaxed in r²SCAN, lines them up. An alloy's conduction edge is the centre of its lowest unfolded valley.", "check_against_measurements": {"summary": "Against 14 measured junctions between families, the barrier for holes missed by 0.38 eV on average and by up to 0.75. Ten have germanium or its tin alloy as one side, six of them from one laboratory, and all ten steps came out too large in size. Only two join a III–V to a II–VI, and both came out about 0.2 eV too small. The other two, with silicon and copper chloride, came out 0.6 eV too small, and silicon-rich layers were left out of these rules after that was seen. Ten were measured on (001), where the offset depends on the interface's make-up, and all were calculated on (110). Barriers for electrons missed by 0.34 on average, their changes were no better than predicting none, and the gaps weren't scored.", "properties": {"barrier for holes": {"bar": "missed, with values 0.38 eV off on average against a bar of 0.34, though its error in a change is 0.17 where predicting no change has 0.49", "least_change_taken_as_resolved": "0.65 eV"}}, "failed": {"barrier for electrons": "an error in a change of 0.34 eV, against a bar of 0.17 and 0.33 for predicting no change"}}, "limits": "The atoms are at rest and the interfaces abrupt. Each layer is taken as coherent and uniform, whether or not it could be grown so. This method's gaps are mostly too small, by up to about 0.3 eV in cubic III–V compounds, 0.5 in cubic II–VI ones and 0.9 in ZnO, so it can close a narrow gap that is really open. Real interfaces between families mix and dope each other, which is left out.", "definition": "A barrier is the step in energy that a carrier meets in passing from the first layer into the second, as the mean of the superlattice's two interfaces. For electrons it is the second layer's conduction edge less the first's, and for holes the first layer's valence edge less the second's.", "barriers_eV": {"HSE06": {"electrons": 0.751, "holes": 1.482}, "HSE06 with spin–orbit coupling": {"electrons": 0.751, "holes": 1.398}}, "alignment_as_calculated": "of type I, with both carriers in the first layer", "first_layer": {"material": "InP", "cell": "four atoms", "unstrained_a_by_Vegards_law_A": 5.885, "mean_strain_in_plane_percent": 0.0, "strain_along_growth_axis_percent": -0.0, "mean_tensile_stress_in_plane_GPa": -0.0, "mean_bond_lengths_A": {"In–P": 2.548}, "band_gap_eV": {"HSE06": 1.411, "HSE06 with spin–orbit coupling": 1.384}, "HSE06_valleys_above_conduction_edge_eV": {"Γ": [0.0], "L": [0.81, 0.81, 0.81, 0.81], "X": [0.97, 0.97, 0.97], "Δ": [1.04, 1.04, 1.04]}, "r2SCAN_splitting_of_top_two_valence_bands_eV": 0.0, "structure_before_relaxing": {"cell_A": [[4.161, 0.0, 0.0], [0.0, 5.885, 0.0], [0.0, 0.0, 4.161]], "symbols": ["In", "P", "In", "P"], "positions_A": [[0.0, 0.0, 1.04], [0.0, 1.471, 3.121], [2.081, 2.942, 3.121], [2.081, 4.414, 1.04]]}, "structure_after_relaxing": {"cell_A": [[4.161, 0.0, 0.0], [0.0, 5.885, 0.0], [0.0, 0.0, 4.161]], "symbols": ["In", "P", "In", "P"], "positions_A": [[0.0, 0.0, 1.04], [0.0, 1.471, 3.121], [2.081, 2.942, 3.121], [2.081, 4.414, 1.04]]}}, "second_layer": {"material": "MgSe", "cell": "four atoms", "unstrained_a_by_Vegards_law_A": 5.934, "mean_strain_in_plane_percent": -0.83, "strain_along_growth_axis_percent": 0.78, "mean_tensile_stress_in_plane_GPa": -0.6, "mean_bond_lengths_A": {"Mg–Se": 2.562}, "band_gap_eV": {"HSE06": 3.644, "HSE06 with spin–orbit coupling": 3.533}, "HSE06_valleys_above_conduction_edge_eV": {"Γ": [-0.0], "X": [0.62, 0.62, 0.6], "Δ": [0.81, 0.81, 0.79], "L": [1.65, 1.65, 1.58, 1.58]}, "r2SCAN_splitting_of_top_two_valence_bands_eV": 0.054, "structure_before_relaxing": {"cell_A": [[4.161, 0.0, 0.0], [0.0, 5.885, 0.0], [0.0, 0.0, 4.217]], "symbols": ["Mg", "Se", "Mg", "Se"], "positions_A": [[0.0, 0.0, 1.054], [0.0, 1.471, 3.163], [2.081, 2.942, 3.163], [2.081, 4.414, 1.054]]}, "structure_after_relaxing": {"cell_A": [[4.161, 0.0, 0.0], [0.0, 5.885, 0.0], [0.0, 0.0, 4.229]], "symbols": ["Mg", "Se", "Mg", "Se"], "positions_A": [[-0.0, 0.008, 1.057], [0.0, 1.463, 3.172], [2.081, 2.95, 3.172], [2.081, 4.406, 1.057]]}}, "superlattice_before_relaxing": {"cell_A": [[4.161, 0.0, 0.0], [0.0, 5.885, 0.0], [0.0, 0.0, 33.56]], "symbols": ["In", "P", "In", "P", "In", "P", "In", "P", "In", "P", "In", "P", "In", "P", "In", "P", "Mg", "Se", "Mg", "Se", "Mg", "Se", "Mg", "Se", "Mg", "Se", "Mg", "Se", "Mg", "Se", "Mg", "Se"], "positions_A": [[0.0, 0.0, 1.04], [0.0, 1.471, 3.121], [2.081, 2.942, 3.121], [2.081, 4.414, 1.04], [0.0, 0.0, 5.202], [0.0, 1.471, 7.282], [2.081, 2.942, 7.282], [2.081, 4.414, 5.202], [0.0, 0.0, 9.363], [0.0, 1.471, 11.444], [2.081, 2.942, 11.444], [2.081, 4.414, 9.363], [0.0, 0.0, 13.524], [0.0, 1.471, 15.605], [2.081, 2.942, 15.605], [2.081, 4.414, 13.524], [0.0, 0.008, 17.702], [0.0, 1.463, 19.817], [2.081, 2.95, 19.817], [2.081, 4.406, 17.702], [0.0, 0.008, 21.931], [0.0, 1.463, 24.046], [2.081, 2.95, 24.046], [2.081, 4.406, 21.931], [0.0, 0.008, 26.16], [0.0, 1.463, 28.274], [2.081, 2.95, 28.274], [2.081, 4.406, 26.16], [0.0, 0.008, 30.389], [0.0, 1.463, 32.503], [2.081, 2.95, 32.503], [2.081, 4.406, 30.389]]}, "superlattice_after_relaxing": {"cell_A": [[4.161, 0.0, 0.0], [0.0, 5.885, 0.0], [0.0, 0.0, 33.56]], "symbols": ["In", "P", "In", "P", "In", "P", "In", "P", "In", "P", "In", "P", "In", "P", "In", "P", "Mg", "Se", "Mg", "Se", "Mg", "Se", "Mg", "Se", "Mg", "Se", "Mg", "Se", "Mg", "Se", "Mg", "Se"], "positions_A": [[-0.0, -0.054, 1.128], [-0.0, 1.523, 3.118], [2.081, 2.997, 3.1], [2.081, 4.405, 0.983], [-0.0, 0.042, 5.198], [-0.0, 1.511, 7.281], [2.081, 2.983, 7.28], [2.081, 4.453, 5.196], [0.0, 0.041, 9.365], [0.0, 1.51, 11.449], [2.081, 2.984, 11.447], [2.081, 4.454, 9.364], [0.0, 0.054, 13.545], [0.0, 1.462, 15.662], [2.081, 2.888, 15.517], [2.081, 4.466, 13.527], [0.0, 0.016, 17.701], [0.0, 1.427, 19.844], [2.081, 2.906, 19.843], [2.081, 4.389, 17.743], [0.0, -0.024, 21.948], [0.0, 1.438, 24.051], [2.081, 2.922, 24.049], [2.081, 4.377, 21.94], [-0.0, -0.02, 26.157], [-0.0, 1.434, 28.266], [2.081, 2.918, 28.257], [2.081, 4.38, 26.154], [-0.0, -0.036, 30.362], [-0.0, 1.446, 32.462], [2.081, 2.958, 32.504], [2.081, 4.37, 30.361]]}, "run_times": ["r²SCAN+rVV10 relaxation of a strained layer in VASP, 2 runs (4 atoms): 53 to 126 s each on 16 vCPUs (Intel Xeon).", "r²SCAN and HSE06 levels of a strained layer in VASP, 2 runs (4 atoms): 70 to 90 s each on 16 vCPUs (Intel Xeon).", "r²SCAN levels of a strained layer, without and with spin–orbit coupling, in VASP, 2 runs (4 atoms): 43 to 52 s each on 16 vCPUs (Intel Xeon).", "r²SCAN relaxation of the superlattice in VASP (32 atoms): 665 s on 16 vCPUs (Intel Xeon)."]}